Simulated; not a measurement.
{"formula": "AgAlSe2", "space_group": "I-42d", "property": "point defect", "of": {"defect": "interstitial Al"}, "method": {"name": "r²SCAN supercell at one k-point, searched from several starting structures in PBEsol, corrected for its size, and set against HSE06's band edges", "program": "VASP 6.6.1, with our DFT code for the band edges and the permittivity, and pydefect 0.10.1 for the correction", "known_error": "This sort of defect wasn't checked systematically, but donors' levels deeper than 0.1 eV were 0.4 eV from measured ones on average, and anion vacancies' 0.6 eV; formation energies were 0.5 eV off for Schottky and Frenkel pairs, nearly all in halides, and a like calculation of neutral oxygen vacancies was 0.8 eV off."}, "notes": ["Charges from +3 to −1 were calculated, in a supercell of 48 atoms whose images lie 11.0 Å apart. There, at one k-point, VASP relaxed ten defect structures with PBEsol, and then, with r²SCAN, the best at each charge that the defect held. A relaxation stops, often at its first step in the second functional, once it is predicted to gain under 4 meV more in the first or 8 meV in the second, and that gain is counted. One that runs out of steps may have up to 50 meV left. The size correction (after Kumagai and Oba) uses a static permittivity of 8.2 to 8.6 by axis.", "Each charge's spin was chosen in PBEsol, at a k-point that splits degenerate levels, so a higher one may be the true one. Only a few of its possible places were calculated, so a lower one may have been missed. Only the nearest neighbours are listed, so longer bonds may be left out.", "The remaining notes are on the crystal's structure and ground state.", "r²SCAN puts Cu's and Ag's filled d levels too high, so such a compound's gap is typically 0.6 to 1.1 eV too narrow, and can close."], "caution": "Some of these results are doubtful; see the notes after them.", "values": {"stable_charges": null, "transition_levels": null, "formation_energy_with_fermi_level_at_valence_band_top_eV": null, "formation_energy_with_fermi_level_in_mid_gap_eV": null}, "structure": {"cell": {"a": 6.001, "c": 10.935}, "sites": [["Ag", "4a", 0, 0, 0], ["Al", "4b", 0, 0, 0.5], ["Se", "8d", 0.2875, 0.25, 0.125]], "relaxed_in": "r²SCAN", "starting_structure": "a measured one from the Crystallography Open Database"}, "ground_state": {"method": "r²SCAN", "program": "our DFT code", "energy_above_hull_meV_per_atom": 0, "magnetic_order": "none"}, "notes_on_the_results": {"notes": ["The band edges are HSE06's, by our DFT code, 2.3 eV apart. Aligned by the mean electrostatic potential, HSE06's valence-band top lies 0.42 eV below r²SCAN's, and its conduction-band bottom 0.12 eV above r²SCAN's, whose gap is 1.76 eV with the supercell's settings. Unless it is said below, a deep level stays put while those edges move, so its depth changes by that edge's shift.", "The defect's levels aren't settled, since at a charge of −1 a run didn't finish or didn't settle.", "The study goes on without counting those runs of the defect, so none of the numbers below is settled. That leaves no calculated state at a charge of −1, though one there may be stable. It may lie far lower, so any formation energy below may be far too high, and any charge beyond those that were calculated is a guess. As the Fermi level rises through the gap, the defect's charge goes from +3 to +2, then +1, then 0. (+3/+2) lies 0.94 eV above the valence-band top and 1.36 eV below the conduction-band bottom. (+2/+1) lies 1.09 eV above the valence-band top and 1.22 eV below the conduction-band bottom. (+1/0) lies 1.93 eV above the valence-band top and 0.37 eV below the conduction-band bottom.", "At a charge of +3, it has 4 Se at 2.42 to 2.51 Å and 1 Ag at 2.61 Å. At a charge of +2, with one unpaired electron and 69% of the atoms' spin on one Al, two Se and one Ag, it has 4 Se at 2.51 to 2.68 Å and 2 Ag at 2.57 to 2.95 Å. At a charge of +1, it has 2 Ag at 2.57 Å, 5 Se at 2.73 to 3.13 Å and 2 Al at 2.80 to 2.82 Å. At a charge of 0, with one unpaired electron and 46% of the atoms' spin on one Ag and one Al, it has 2 Ag at 2.51 to 2.88 Å, 2 Se at 2.54 to 2.60 Å and 1 Al at 2.65 Å, and one Ag atom has moved 1.6 Å away from it.", "Formation energy, not settled: 3.42 eV with the Fermi level in mid-gap (0.24 eV at the valence-band top and 4.20 eV at the conduction-band bottom), under the conditions of growth that favour the defect most, with a chemical potential, counted from the element at 0 K, of −1.17 eV for Al, in equilibrium with elemental Ag and solid Al₂Se₃ from the Materials Project. Under the conditions that favour it least, it costs 1.53 eV more.", "At a charge of +2 the defect can capture an electron from the conduction-band bottom, which frees 1.22 eV. Its luminescence isn't settled, since its levels aren't, so these numbers are only for information. The atoms then rearrange, by 14.3 amu^½ Å in mass-weighted distance, and give 0.65 eV to phonons, so the emission peaks at 0.57 eV. Of that relaxation, 0.06 eV is the correction for the cell's size, mostly for the ions' polarisation beyond it. The motion and its forces are only those within the cell. An atom moves by 1.5 Å or more, so that distance is too long if a like site lies nearer. By the forces that set off that motion, the phonons' mean energy is 17 meV, and so the Huang–Rhys factor is 38. That makes the band 0.25 eV wide at half its height in the cold, and 0.44 eV at 300 K. The two states' parabolas cross 0.13 eV up, which is the classical barrier to capture without light. Any error in HSE06's gap passes into these energies.", "These further numbers aren't settled. A state at a charge of −1 isn't counted, since the atoms hadn't come to rest. If it is counted, then by r²SCAN's own states, at +3, +2, +1, 0 and −1, the uncounted state at a charge of −1 misses being stable by 0.00 eV. When the steps in r²SCAN ran out, the energy had fallen by 0.54 eV."]}, "run_times": {"this_property": ["Our DFT code, r²SCAN single point (8 atoms, 75 k-points): 19 s on 4 vCPUs (Intel Xeon).", "Our DFT code, HSE06 single point with band energies (8 atoms, 75 k-points, bands at 2 k-points): 33 s on 16 vCPUs (Intel Xeon).", "Our DFT code, r²SCAN single point with band energies (8 atoms, 5×5×5 k-mesh, bands at 4 k-points): 10 s on 4 vCPUs (Intel Xeon).", "Our DFT code, r²SCAN DFPT Γ-point phonons, permittivity and Born charges with their ground state (8 atoms, 75 k-points, 672-point k-mesh for the field's response in a reduced basis): 12 min on 16 vCPUs (Intel Xeon).", "pydefect, finite-size charge corrections, 14 runs: 2 to 3 s each on 4 vCPUs (AMD EPYC), summing to 32 s.", "Its runs, timed or not, include those on the perfect crystal, and any on an element, but not those behind its hull of competing phases."]}}